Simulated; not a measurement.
{"formula": "Ta9VO25", "space_group": "I-4", "property": "refractive index and optical absorption", "method": {"name": "r²SCAN by independent particles, moved to HSE06's gap, without excitons, local fields, phonons or spin–orbit coupling", "program": "dft", "known_error": "In our tests on 54 crystals with direct gaps over 1.2 eV, it missed the refractive index measured below the gap by 3% on average, while Abbe numbers were about a quarter too high, and absorption near the edge was often only half the measured."}, "notes": ["The onsets share the error of HSE06's gap. In our tests on 35 oxides of early transition metals to which it gave over 4 eV, HSE06's gap was always wider than the measured one, mostly an edge of absorption, by 1.0 eV on average.", "Coordinates of k are in the reciprocal axes of the conventional cell.", "The remaining notes are on the crystal's structure and ground state.", "In our tests on thirteen oxides of pentavalent V, the gap in r²SCAN was from 13% narrower than the measured one to 30% wider, and more often wider."], "values": {"refractive_index_at_long_wavelengths": 2.1, "electronic_permittivity": 4.4, "refractive_index_at_589_nm": 2.16, "refractive_index_at_589_nm_by_polarisation": {"across c": 2.19, "along c": 2.1}, "birefringence_at_long_wavelengths": 0.081, "birefringence_at_589_nm": 0.091, "abbe_number": 25, "onset_of_direct_absorption_at_1_per_μm_eV": 4.51, "onset_above_band_gap_eV": 0.44, "onset_of_direct_absorption_at_10_per_μm_eV": 4.8, "direct_absorption_at_589_nm_per_μm": 0, "efficiency_of_an_ideal_solar_cell_0.5_μm_thick_by_direct_absorption_percent": 0.0}, "structure": {"cell": {"a": 15.734, "c": 3.828}, "sites": [["Ta", "2a", 0, 0, 0], ["Ta", "8g", 0.1033, 0.2201, 0.9984], ["Ta", "8g", 0.1184, 0.6764, 0.997], ["V", "2c", 0, 0.5, 0.25], ["O", "2b", 0, 0, 0.5], ["O", "8g", 0.0114, 0.7211, 0.9954], ["O", "8g", 0.052, 0.1157, 0], ["O", "8g", 0.0563, 0.4275, 0.4885], ["O", "8g", 0.1128, 0.2524, 0.4975], ["O", "8g", 0.1475, 0.6585, 0.5024], ["O", "8g", 0.1767, 0.7833, 0.0066]], "relaxed_in": "r²SCAN", "starting_structure": "a calculated one from the Materials Project"}, "ground_state": {"method": "r²SCAN", "program": "dft", "energy_above_hull_meV_per_atom": 0, "magnetic_order": "none"}, "notes_on_the_results": {"notes": ["Every transition is moved up by 1.03 eV, which makes the least direct gap 4.18 eV, as in HSE06. The band gap in HSE06 is 4.07 eV, and without phonons nothing is absorbed between the two.", "The transition across r²SCAN's least direct gap, at the zone-boundary point k = (0.5, 0.5, 0), is forbidden or nearly so: its Kane energy 2|p|²/m is under 0.01 eV. The first transition at that point whose mean Kane energy is 1 eV or more lies 0.86 eV higher.", "Direct absorption that is under 1 per μm, but can still matter in a thick piece, begins at the least direct gap of 4.18 eV.", "Some polarisation reaches 1 per μm at 4.50 eV, and at 4.65 eV all of them do, a spread of 0.14 eV. By axis, it is first reached at 4.50 eV across c and 4.65 eV along c.", "Up to 11 eV, the mean ε₂, smoothed, has peaks of 6.6 at 5.9 eV and 6.6 at 7.2 eV."]}, "run_times": {"this_property": ["HSE06 single point with band energies (35 atoms, 24 k-points, bands at 3 k-points): 97 s on 16 vCPUs (AMD EPYC).", "r²SCAN single point with independent-particle optics, 2 runs (35 atoms, 40 k-points): 65 s (1 k-point for the optics, 105 empty bands) and 23 min (153 empty bands) on 4 vCPUs (AMD EPYC).", "Together these used 2.0 vCPU-hours."]}}